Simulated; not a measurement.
{"formula": "BaCa2LaRu", "space_group": "P4/mmm", "property": "orbital make-up of the electronic states", "method": {"name": "r²SCAN, with Löwdin's projections of the states", "program": "our DFT code", "known_error": "In our tests on 61 crystals, our DFT code and VASP agreed within 0.05 eV on a centre and 1 point on a share nine times in ten, but another choice of orbitals often changes a share by 10 to 60% of itself, and typically moves a centre by 0.1 eV, or by 0.3 for an early metal's d and 0.7 for a metal's p."}, "notes": ["Our DFT code projects the states on free atoms' orbitals, made orthogonal by Löwdin's method, and our own script averages over energy, so counts and shares are approximate.", "A shell's centre is the mean energy of the middle 80% of its filled states, over all its element's atoms, and its marks are the means around their 10% and 90% points. Its count includes its share of the bonds, so a formally empty shell has one too.", "Energies are from the Fermi level, and states are counted down to −12 eV, or −17 for Ba 5p and La 5d. A shell may have gaps between its marks, so its centre is a mean and needn't be a level. Weight in a distant band can pull a mark far out, and the centre too.", "Densities of states are of both spins, and are converged to about 5%, except beside narrow peaks and in dips. Those at the Fermi level are averaged over about 0.1 eV, so beside a steep edge they take in its tail.", "The rest of the states lies in shells that aren't named, such as most elements' outer s, or in no orbital, as between the atoms. Most metals' empty p shells aren't projected on, so their neighbours' counts and shares take in part of that weight.", "The empty d shells of Ba and Ca are projected on for the shares, and not for the counts.", "The d shells of Ba, Ca and La are wide enough to take in part of the neighbours' states, so their weight in the filled states and at the Fermi level can be too high.", "The f shell of La is empty in the free atom, so its count is mixed in from other states, and its weight in the filled states and at the Fermi level depends much on the projection.", "These states are calculated without spin–orbit coupling, which would split Ba 5p.", "The remaining notes are on the crystal's structure and ground state.", "r²SCAN can give a metal moments that are too large, or that the real one lacks, and can choose the wrong order."], "caution": "The crystal's structure or ground state is in some doubt; see the notes after the results.", "values": {"filled_shells": {"Ba 5p": {"electrons_per_atom": 6.0, "centre_eV": -14.6, "lower_mark_eV": -14.7, "upper_mark_eV": -14.5}, "La 5d": {"electrons_per_atom": 2.5, "centre_eV": -1.56, "lower_mark_eV": -2.5, "upper_mark_eV": -0.3}, "La 4f": {"electrons_per_atom": 0.2, "centre_eV": -1.4, "lower_mark_eV": -2.2, "upper_mark_eV": -0.3}, "Ru 4d": {"electrons_per_atom": 7.8, "centre_eV": -1.74, "lower_mark_eV": -2.5, "upper_mark_eV": -0.9}}, "states_at_the_fermi_level_per_eV_per_atom": 0.68, "mean_states_per_eV_per_atom_in_ranges_from_the_fermi_level": {"−1.5 to 0 eV": 1.02, "−0.3 to 0 eV": 0.73, "0 to 0.3 eV": 0.78, "0 to 1.5 eV": 1.07}, "shares_at_the_fermi_level_percent": {"Ba 5d": 23, "La 5d": 22, "Ca 3d": 16, "Ru 4d": 12, "La 4f": 2, "the rest": 24}, "states_at_the_fermi_level_per_eV_per_atom_of_its_element": {"Ba 5d": 0.79, "Ca 3d": 0.27, "La 5d": 0.77, "La 4f": 0.084, "Ru 4d": 0.4}}, "structure": {"cell": {"a": 5.984, "c": 5.214}, "sites": [["Ba", "1a", 0, 0, 0], ["Ca", "2e", 0, 0.5, 0.5], ["La", "1c", 0.5, 0.5, 0], ["Ru", "1d", 0.5, 0.5, 0.5]], "relaxed_in": "r²SCAN", "starting_structure": "a calculated one from the Alexandria database"}, "ground_state": {"method": "r²SCAN", "program": "our DFT code", "energy_above_hull_meV_per_atom": 72, "magnetic_order": "ferromagnetic", "kind_of_order_is_decided_in_this_method": false}, "notes_on_the_results": {"notes": ["Within 1.5 eV of the Fermi level the density of states, per eV and atom and averaged over about 0.1 eV, is highest (2.09) at the lower end of that range. Within 1.5 eV of the Fermi level it is lowest (0.66) at −0.05 eV.", "The remaining notes are on the crystal's structure and ground state.", "The magnetic order is undecided, since the lowest states are too close to rank with confidence."]}, "run_times": {"this_property": ["Our DFT code, r²SCAN single point with density of states, 2 runs (5 atoms, 252 k-points, 1,573-point k-mesh for the density of states, spin-polarised): 32 to 35 s each on 16 vCPUs (AMD EPYC).", "Of these, the runs added for the analysis of the shells (methods run: r²SCAN) used 9.3 vCPU-minutes.", "Of these, the runs added for the analysis of the Fermi level (methods run: r²SCAN) used 8.5 vCPU-minutes.", "A calculation may also rest on runs that weren't added for it."]}}